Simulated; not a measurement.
{"formula": "RaCuAmO2(BO3)", "space_group": "P4bm", "property": "Bader charges", "method": {"name": "r²SCAN+U (U = 3 eV on Cu), with Bader's analysis of the density", "program": "our DFT code", "known_error": "In our tests on over 100 crystals, our DFT code's and VASP's mean charges of an element differed by 0.01 e in the median, and by about 0.3 e at most, in perchlorates, where our DFT code's match a calculation with all the electrons."}, "notes": ["Sites are numbered by element in the order of the structure's list, and are given only where an element's atoms differ by 0.05 e or more.", "A Bader charge is not an oxidation state: in a salt it's usually smaller, and in an alloy it also counts how the atoms share the space.", "Our own script averages the atoms' charges, and gives any maximum of the density on a bond between two like atoms of a non-metal or metalloid to those atoms.", "The values leave out spin–orbit coupling.", "The remaining notes are on the crystal's structure and ground state.", "Nearly all the compounds of Am and Ra from which the hull is built are copies of like elements' compounds, so a missing competing phase is likelier than usual.", "A partly filled 5f shell has several states in r²SCAN, and a calculation can end in one that is up to 0.1 eV per atom above the lowest, with another gap and another ranking of the magnetic orders. In our tests against measurement, r²SCAN bound trivalent americium too weakly, by about 0.8 eV for each Am atom, and tetravalent by 0.4. So it can make americium divalent where it really isn't.", "The ground state's moments on americium are the spins alone, without the orbital moments that spin–orbit coupling brings. In trivalent americium, the usual kind, the orbital moment cancels the spin, so americium may really have no moment.", "r²SCAN puts the filled 5f levels of americium too high and the empty ones too low, so the real gap may be much wider than r²SCAN's, as it was by 1.5 to 2 eV in our tests of three dioxides.", "The ground state's two gaps alone don't show whether spin–orbit coupling has inverted the bands.", "With spin–orbit coupling a gap in r²SCAN+U is usually too narrow, unless the bands are inverted, so it needn't be nearer the real one than the gap without.", "r²SCAN+U can choose the wrong magnetic order, or give one to a crystal that really has none."], "caution": "The crystal's structure or ground state is in some doubt; see the notes after the results.", "values": {"mean_charges_e": {"Ra": 1.63, "Cu": 1.09, "Am": 2.14, "B": 2.4, "O": -1.45}, "charges_of_unlike_sites_e": {"O1": -1.61, "O2": -1.56, "O3": -1.27}, "mean_basin_volumes_Å3": {"Ra": 24.9, "Cu": 10.1, "Am": 16.6, "B": 1.5, "O": 12.8}}, "structure": {"cell": {"a": 5.554, "c": 7.601}, "sites": [["Ra", "2a", 0, 0, 0], ["Cu", "2b", 0.5, 0, 0.2848], ["Am", "2a", 0, 0, 0.4958], ["B", "2b", 0.5, 0, 0.7557], ["O", "2b", 0.5, 0, 0.9379], ["O", "4c", 0.155, 0.655, 0.6689], ["O", "4c", 0.2513, 0.7513, 0.2987]], "relaxed_in": "r²SCAN+U (U = 3 eV on Cu)", "starting_structure": "a guess, made by putting other elements into another crystal's structure, with its cell estimated from like compounds, by learned potentials and a fit to DFT's volumes"}, "ground_state": {"method": "r²SCAN+U", "program": "our DFT code", "energy_above_hull_meV_per_atom": 50, "magnetic_order": "antiferromagnetic"}, "notes_on_the_results": {"notes": ["The remaining notes are on the crystal's structure and ground state.", "The lowest calculated mixture of competing phases rests on the fitted energy of Cu, with which that metal's compounds are usually off by 0.1 eV for each of its atoms, and seldom by over 0.3. Alloys and other metal-rich compounds of Cu are left out in r²SCAN+U, and one of them might lower the mixture."]}, "run_times": {"this_property": ["Our DFT code, r²SCAN+U single point with Bader charges (18 atoms, 200 k-points, spin-polarised): 2.6 min on 16 vCPUs (Intel Xeon)."]}}